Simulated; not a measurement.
{"formula": "SmPO4", "space_group": "P2_1/c", "property": "the electronic and static permittivities, Born charges and optical vibrations at Γ", "method": {"name": "the dielectric response, starting from the crystal as relaxed in RPBE", "program": "our DFT code", "run_in": "RPBE", "as_run": ["Our DFT code calculated the response to a field and the vibrations at Γ by perturbation theory in RPBE, for the relaxed crystal."], "by_quantity": ["birefringence: RPBE, of the electrons alone, at long wavelengths; in size", "refractive index: RPBE, of the electrons alone, at long wavelengths"], "in_general": "Perturbation theory gives the electronic permittivity and, except in most magnets, the Born charges. Where it can't take the ground state's functional, another stands in. Harmonic vibrations give the ions' part. Against measurements, r²SCAN's electronic permittivity was typically 5% off (HSE06's 2%), at worst 31% high or 66% low, and the top frequency 3%. Across 120 crystals, r²SCAN's static permittivity was typically 4% off below 20, and 21% above. Our DFT code gives the electrons' response and force constants. A repeat uses VASP. Our own scripts take slopes where runs give only forces or Berry phases, impose symmetry and sum rules, find the modes, and apply Gonze and Lee's formulas.", "caveats": ["Our PAW files hold the 4f electrons of Sm in the core, as those of a trivalent ion, so its 4f moments and levels are left out unless a method treats that shell by name."]}, "notes": ["Our DFT code calculated the response to a field and the vibrations at Γ by perturbation theory in RPBE, for the relaxed crystal."], "values": {"electronic_permittivity": 3.44, "static_permittivity": 13.8, "refractive_index": 1.855, "birefringence": 0.09, "lowest_optical_vibration_at_Γ_in_cm⁻¹": 75, "highest_vibration_at_Γ_without_the_longitudinal_shift_in_cm⁻¹": 1035, "highest_vibration_at_Γ_with_the_longitudinal_shift_in_cm⁻¹": 1111}, "structure": {"cell": {"a": 6.445, "b": 7.044, "c": 8.212, "beta": 125.21}, "sites": [["Sm", "4e", 0.1943, 0.1547, 0.2891], ["P", "4e", 0.3077, 0.6591, 0.1984], ["O", "4e", 0.119, 0.6686, 0.6199], ["O", "4e", 0.1825, 0.5025, 0.2493], ["O", "4e", 0.3436, 0.5977, 0.0333], ["O", "4e", 0.4157, 0.2073, 0.1244]], "relaxed_in": "RPBE", "starting_structure": "a measured one from the Crystallography Open Database"}, "notes_on_the_results": {"notes": ["Electronic permittivity ε∞, with the ions held: 3.34 along b, and from 3.32 to 3.66 in the plane of a and c, with a mean of 3.44. Well below the gap and above the vibrations, the mean gives a refractive index of 1.855, and the birefringence is 0.090.", "Born charges in e, as means over directions: Sm +4.11, P +3.51 (principal values +3.10, +3.31 and +4.12), O1 −1.92 (principal values −2.59, −1.68 and −1.49), O2 −1.92 (principal values −2.84, −1.90 and −1.02), O3 −1.92 (principal values −2.79, −1.83 and −1.16), O4 −1.86 (principal values −2.66, −1.92 and −1.01).", "Static permittivity, with the ions free and the cell held: 12.5 along b, and from 12.6 to 16.4 in the plane of a and c, with a mean of 13.8. Of the 10.4 that the ions add to the mean, 2.11 comes from the vibration at 146 cm⁻¹ (kinetic energy 45% Sm, 42% O and 13% P), 1.60 from that at 187 cm⁻¹ (64% O and 30% Sm) and 1.34 from that at 97 cm⁻¹ (71% Sm and 21% O). The lowest vibration that adds 0.1 or more is at 83 cm⁻¹ (87% Sm and 10% O), and adds 0.15. The polar vibrations' mean frequency, weighted by what each adds and taken over inverse squares, is 148 cm⁻¹.", "Optical vibrations at Γ, without the longitudinal shift, run from 75 to 1035 cm⁻¹, and number 69. The lowest one's kinetic energy is 92% Sm, and the highest one's 58% O and 42% P. With the field that a long polar wave brings, the highest frequency in any direction is 1111 cm⁻¹."]}, "run_times": {"this_calculation": ["Our DFT code, RPBE DFPT Γ-point phonons, permittivity and Born charges with their ground state (24 atoms, 36 k-points): 3.9 min on 16 vCPUs (AMD EPYC)."]}}